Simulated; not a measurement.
{"formula": "Ti3Ni2RhGa3", "space_group": "P-62m", "property": "relaxed structure and formation energy", "method": {"name": "r²SCAN", "program": "dft", "known_error": "On magnetic metals in our tests, it missed measured formation enthalpies by 0.08 eV per atom and volumes by 2% on average. Its competing phases and elements may have used any of our builds. Put on one zero, their energies agreed within 0.13 meV per atom in nine of ten, but about one magnetic run in fifty ended in another state."}, "notes": ["A learned potential took the relaxation's first steps, and DFT finished it. No distortion of lower symmetry was looked for, except any that an order of spins or orbitals brings, so the crystal may be unstable against one.", "The hull is built from a list of measured and predicted phases of these elements, in the same method. Most of those were relaxed by a learned potential and then loosely by DFT, which in a few left the potential's cell as it was.", "In our tests the cohesive energies of 22 transition metals missed by 0.4 eV per atom on average, and a compound carries its elements' errors in proportion.", "The states at the Fermi level are averaged over about 0.1 eV.", "Our list of phases has no other structure of this formula, so none was compared."], "caution": "Some of these results are doubtful; see the notes after them.", "values": {"formation_energy_eV_per_atom": -0.636, "energy_above_hull_meV_per_atom": 26, "cohesive_energy_eV_per_atom": 4.78, "band_gap_eV": 0.0, "states_at_fermi_level_per_eV_per_atom": 0.45, "unenhanced_sommerfeld_coefficient_mJ_per_K2_per_mol_of_atoms": 1.05, "density_g_per_cm3": 7.54, "volume_Å3_per_atom": 14.02, "magnetic_order": "ferromagnetic", "kind_of_order_is_decided_in_this_method": true, "net_moment_μB_per_formula_unit": 1.5, "dimensions_of_bonding": 3, "is_polar": false, "nearest_neighbours_Å": {"Ni–Ga": 2.48, "Rh–Ga": 2.56, "Ti–Ni": 2.65}, "neighbours": {"Ti": "4 Ni at 2.65 Å, 1 Rh at 2.66 Å, 6 Ga (2 at 2.71 and 4 at 2.84 Å) and 2 Ti at 2.94 Å", "Ni": "3 Ga at 2.48 Å, 6 Ti at 2.65 Å and 2 Ni at 2.94 Å", "Rh": "6 Ga at 2.56 Å, 3 Ti at 2.66 Å and 2 Rh at 2.94 Å", "Ga": "2 Ni at 2.48 Å, 2 Rh at 2.56 Å, 6 Ti (2 at 2.71 and 4 at 2.84 Å) and 2 Ga at 2.94 Å [anticuboctahedron]"}, "lowest_mixture_of_other_formulas": [{"formula": "TiNiGa", "space_group": "P-62m", "share_of_atoms": 0.5, "formation_energy_eV_per_atom": -0.58, "structure_is_from": "the Materials Project"}, {"formula": "Ti3NiRh2Ga3", "space_group": "P-62m", "share_of_atoms": 0.5, "formation_energy_eV_per_atom": -0.743, "structure_is_from": "OQMD"}], "energy_above_that_mixture_meV_per_atom": 26}, "structure": {"cell": {"a": 7.042, "c": 2.939}, "sites": [["Ti", "3f", 0.3776, 0, 0], ["Ni", "2d", "1/3", "2/3", 0.5], ["Rh", "1a", 0, 0, 0], ["Ga", "3g", 0.7015, 0, 0.5]], "relaxed_in": "r²SCAN", "before_relaxation": {"source": "a calculated one from the Open Quantum Materials Database", "space_group": "P-62m", "cell": {"a": 7.101, "c": 2.943}, "sites": [["Ti", "3f", 0.3765, 0, 0], ["Ni", "2d", "1/3", "2/3", 0.5], ["Rh", "1a", 0, 0, 0], ["Ga", "3g", 0.7002, 0, 0.5]]}}, "notes_on_the_results": {"notes": ["The formation energy is relative to ω-Ti (lower in r²SCAN than its usual form), ferromagnetic fcc Ni, fcc Rh and α-Ga.", "DFT often gives a metal weak moments that the real one lacks, so this one's may not be real."]}, "run_times": {"relaxation_and_ground_state": ["The learned potential PET-OMat, first guess at the structure, which DFT may not use (9 atoms): 7 s on 4 vCPUs (Intel Xeon).", "r²SCAN single point, 9 runs (9 atoms): from 13 s (468 k-points, light settings) to 60 s (833 k-points, spin-polarised) on 4 vCPUs, summing to 4.3 min.", "r²SCAN single point, 2 runs (18 atoms, 252 k-points, spin-polarised, light settings): 34 to 63 s each on 16 vCPUs (AMD EPYC).", "r²SCAN relaxation, 2 runs (9 atoms): 16 s (833 k-points, 5 steps) and 20 s (324 k-points, spin-polarised, 8 steps) on 16 vCPUs (AMD EPYC).", "r²SCAN relaxation (9 atoms, 351 k-points, 6 steps): 26 s on 4 vCPUs (AMD EPYC).", "r²SCAN single point with band energies (9 atoms, 833 k-points, bands at 176 k-points, spin-polarised): 27 s on 16 vCPUs (AMD EPYC).", "Together these used 62 vCPU-minutes."]}}